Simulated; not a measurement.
{"formula": "W2RhB2", "space_group": "Immm", "property": "Bader charges", "method": {"name": "r²SCAN, with Bader's analysis of the density", "program": "our DFT code", "known_error": "In our tests on over 100 crystals, our DFT code's and VASP's mean charges of an element differed by 0.01 e in the median, and by about 0.3 e at most, in perchlorates, where our DFT code's match a calculation with all the electrons."}, "notes": ["A Bader charge is not an oxidation state: in a salt it's usually smaller, and in an alloy it also counts how the atoms share the space.", "Our own script averages the atoms' charges, and gives any maximum of the density on a bond between two like atoms of a non-metal or metalloid to those atoms.", "Electrons between the atoms, as in an electride, count as an atom's unless the density has a maximum there.", "The values leave out spin–orbit coupling."], "structure": {"cell": {"a": 3.215, "b": 4.737, "c": 7.307}, "sites": [["W", "4i", 0, 0, 0.3052], ["Rh", "2b", 0, 0.5, 0.5], ["B", "4g", 0, 0.3115, 0]], "relaxed_in": "r²SCAN", "starting_structure": "a calculated one from the Alexandria database"}, "values": {"mean_charges_e": {"W": 0.96, "Rh": -0.68, "B": -0.62}, "mean_basin_volumes_Å3": {"W": 13.1, "Rh": 13.9, "B": 7.8}}, "ground_state": {"method": "r²SCAN", "program": "our DFT code", "energy_above_hull_meV_per_atom": 10, "magnetic_order": "none"}, "run_times": {"this_property": ["Our DFT code, r²SCAN single point with Bader charges (5 atoms, 1,600 k-points): 21 s on 4 vCPUs (AMD EPYC)."]}}